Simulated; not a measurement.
{"formula": "Ba3Pt2Sb4", "space_group": "C2/m", "property": "Bader charges", "method": {"name": "r²SCAN+rVV10, with Bader's analysis of the density", "program": "our DFT code", "known_error": "In our tests on over 100 crystals, our DFT code's and VASP's mean charges of an element differed by 0.01 e in the median, and by about 0.3 e at most, in perchlorates, where our DFT code's match a calculation with all the electrons."}, "notes": ["Sites are numbered by element in the order of the structure's list, and are given only where an element's atoms differ by 0.05 e or more.", "A Bader charge is not an oxidation state: in a salt it's usually smaller, and in an alloy it also counts how the atoms share the space.", "Our own script averages the atoms' charges, and gives any maximum of the density on a bond between two like atoms of a non-metal or metalloid to those atoms.", "Electrons between the atoms, as in an electride, count as an atom's unless the density has a maximum there.", "The values leave out spin–orbit coupling."], "caution": "The crystal's structure or ground state is in some doubt; see the notes after the results.", "structure": {"cell": {"a": 12.621, "b": 4.75, "c": 9.401, "beta": 97.23}, "sites": [["Ba", "2a", 0, 0, 0], ["Ba", "4i", 0.3357, 0, 0.3398], ["Pt", "4i", 0.3835, 0, 0.7019], ["Sb", "4i", 0.0524, 0, 0.3684], ["Sb", "4i", 0.2945, 0, 0.9361]], "relaxed_in": "r²SCAN+rVV10", "starting_structure": "a calculated one from the Alexandria database"}, "values": {"mean_charges_e": {"Ba": 1.32, "Pt": -1.12, "Sb": -0.43}, "charges_of_unlike_sites_e": {"Ba1": 1.28, "Ba2": 1.34, "Sb1": -0.39, "Sb2": -0.47}, "mean_basin_volumes_Å3": {"Ba": 27.9, "Pt": 30.8, "Sb": 33.6}}, "ground_state": {"method": "r²SCAN+rVV10", "program": "our DFT code", "energy_above_hull_meV_per_atom": 23, "magnetic_order": "none"}, "notes_on_the_results": {"notes": ["The remaining notes are on the crystal's structure and ground state.", "Started from a learned potential's guess instead, DFT relaxes the crystal into another form, with space group C2/m and 31.20 Å³ per atom, which is 4 meV per atom lower."]}, "run_times": {"this_property": ["Our DFT code, r²SCAN+rVV10 single point with Bader charges (9 atoms, 384 k-points): 22 s on 16 vCPUs (AMD EPYC)."]}}